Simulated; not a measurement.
{"formula": "LaNi2SiH", "space_group": "Cmcm", "property": "relaxed structure and formation energy", "method": {"name": "r²SCAN", "program": "dft", "known_error": "On compounds other than oxides and halides in our tests, it missed measured formation enthalpies by 0.06 eV per atom and volumes by 1.6% on average. Its competing phases and elements may have used any of our builds. Put on one zero, their energies agreed within 0.13 meV per atom in nine of ten, but about one magnetic run in fifty ended in another state."}, "notes": ["A learned potential took the relaxation's first steps, and DFT finished it. No distortion of lower symmetry was looked for, except any that an order of spins or orbitals brings, so the crystal may be unstable against one.", "The hull is built from a list of measured and predicted phases of these elements, in the same method. Most of those were relaxed by a learned potential and then loosely by DFT, which in a few left the potential's cell as it was.", "In our tests the cohesive energies of 22 transition metals missed by 0.4 eV per atom on average, and a compound carries its elements' errors in proportion.", "The states at the Fermi level are averaged over about 0.1 eV.", "The formation energy leaves out zero-point energy, which matters with so much hydrogen.", "Our list of phases has no other structure of this formula, so none was compared."], "structure": {"cell": {"a": 3.866, "b": 10.722, "c": 6.628}, "sites": [["La", "4c", 0, 0.4356, 0.25], ["Ni", "8f", 0, 0.1742, 0.0596], ["Si", "4c", 0, 0.7178, 0.25], ["H", "4a", 0, 0, 0]], "relaxed_in": "r²SCAN", "before_relaxation": {"source": "a calculated one from the Alexandria database", "space_group": "Cmcm", "cell": {"a": 3.872, "b": 10.73, "c": 6.694}, "sites": [["La", "4c", 0, 0.4366, 0.25], ["Ni", "8f", 0, 0.172, 0.0591], ["Si", "4c", 0, 0.7188, 0.25], ["H", "4a", 0, 0, 0]]}}, "values": {"formation_energy_eV_per_atom": -0.663, "energy_above_hull_meV_per_atom": 14, "cohesive_energy_eV_per_atom": 4.71, "band_gap_eV": 0.0, "states_at_fermi_level_per_eV_per_atom": 0.32, "unenhanced_sommerfeld_coefficient_mJ_per_K2_per_mol_of_atoms": 0.76, "density_g_per_cm3": 6.9, "volume_Å3_per_atom": 13.74, "magnetic_order": "none", "dimensions_of_bonding": 3, "is_polar": false, "nearest_neighbours_Å": {"Ni–H": 1.91, "Ni–Si": 2.36, "La–H": 2.64}, "neighbours": {"La": "4 H at 2.64 Å, 3 Si at 3.03 Å, 6 Ni (4 at 3.05 and 2 at 3.07 Å) and 2 La at 3.59 Å [4 more Ni at 3.45 Å]", "Ni": "1 H at 1.91 Å, 3 Si at 2.36 Å, 3 Ni (1 at 2.52 and 2 at 2.65 Å) and 3 La (2 at 3.05 and 1 at 3.07 Å)", "Si": "6 Ni at 2.36 Å and 3 La at 3.03 Å", "H": "2 Ni at 1.91 Å (180° apart) and 4 La at 2.64 Å [HNi₂La₄ octahedron, angles 83 to 97°]"}, "shortest_distances_of_other_pairs_Å": {"Si–Si": 3.87}, "lowest_mixture_of_other_formulas": [{"formula": "LaNi5Si3", "space_group": "Cmcm", "share_of_atoms": 0.45, "formation_energy_eV_per_atom": -0.698, "structure_is_from": "Alexandria"}, {"formula": "LaH2", "space_group": "Fm-3m", "share_of_atoms": 0.3, "formation_energy_eV_per_atom": -0.737, "structure_is_from": "the Materials Project"}, {"formula": "LaNi4Si", "space_group": "Cmmm", "share_of_atoms": 0.15, "formation_energy_eV_per_atom": -0.503, "structure_is_from": "the Materials Project"}, {"formula": "LaNi2Si", "space_group": "R-3m", "share_of_atoms": 0.1, "formation_energy_eV_per_atom": -0.661}], "energy_above_that_mixture_meV_per_atom": 14}, "notes_on_the_results": {"notes": ["Through its 4 H, La shares edges with 4 La, and corners with 4 La (La–H–La 180°). That count leaves out Ni and Si.", "The formation energy is relative to double hcp La, ferromagnetic fcc Ni, diamond Si and H₂ molecules.", "The relaxed crystal is itself among the listed phases, one from Alexandria.", "No lower state came from starting with parallel spins."]}, "run_times": {"relaxation_and_ground_state": ["The learned potential PET-OMat, first guess at the structure, which DFT may not use (10 atoms): 12 s on 4 vCPUs (Intel Xeon).", "r²SCAN single point, 5 runs (10 atoms): from 11 s (240 k-points, light settings) to 27 s (750 k-points) on 4 vCPUs (Intel Xeon), summing to 1.7 min.", "r²SCAN relaxation (10 atoms, 300 k-points, 7 steps): 16 s on 16 vCPUs (Intel Xeon).", "r²SCAN single point with band energies (10 atoms, 320 k-points, bands at 286 k-points): 11 s on 16 vCPUs (Intel Xeon).", "Together these used 15 vCPU-minutes."]}}